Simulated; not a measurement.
{"series": "HBr splitting across the bonds of porous organosilicate glass (SiCOH) with two methyl groups to three Si", "what_changes": "the bond", "about": "These values are gathered from the members' own records, and the series may have further members that aren't given here. A pair of members is compared in the methods that have both. The methods disagree on it if two put it in opposite orders, each by more than any stated margin, and it's otherwise too close to tell if one is within that margin. Signs are counted likewise. A percentage is null where the mean size is within the margin. Agreement between methods doesn't show that they're right.", "quantities": [{"quantity": "the lowest top over the free gas, in eV", "methods_and_checks": ["Plane-wave PAW DFT in VASP 6.6.1, at Γ, in periodic amorphous cells with no surface, which a learned potential quenched or annealed and DFT relaxed. The learned potential PET-MAD searched the bonds, and r²SCAN+rVV10 repeated a few. The other methods are single points at its structures. A molecule H–Y splits across a bond M–X, to give M–Y and X–H. It reacts, with no second one to help it, and energies have no zero-point term. A top is a path's highest saddle, and its barrier counts from the lowest minimum found before it, inside the film. A lowest value is among the few bonds that DFT repeated, and a typical one is a mean over about three near the potential's median. Energies over the free gas include the strain of making room in a cell of fixed volume, which a surface would spare, and which can outweigh the bonds' own energies in a dense film or for a large molecule. At a metal, Y usually ends among several cations, of which M is only one and needn't be the nearest, so a film's different bonds can give much the same products. In a silicate X may have no second Si, so that the reaction there cuts no bridge between two Si. These reactions missed our thin check against measurements: the lowest energies of reaction were about 1.1 eV (530%) too low, the measured ones lay between our lowest and typical ones, and one of three orders was wrong. In small molecules all four functionals put such tops about 0.2 eV (15%) under CCSD(T)'s, so their agreement doesn't bound the error. A typical value is also unsure by about 0.2 eV (11 to 27%), from the choice of bonds. In films with a metal, a harder search moved values by up to 0.4 eV (about half their size), and a large molecule's typical ones by far more."], "members": [{"member": "Si–CH₃", "r²SCAN+rVV10": 1.24, "r²SCAN": 1.45, "rev-vdW-DF2": 1.26, "PBE0-D3(BJ)": 1.28}, {"member": "Si–O", "r²SCAN+rVV10": 0.74, "r²SCAN": 0.96, "rev-vdW-DF2": 0.71, "PBE0-D3(BJ)": 0.77}], "agreement": {"margin": 0.1, "all methods": {"on_each_member's_sign": {"agree": 2, "disagree": 0}, "on_each_pair's_order": {"agree": 1, "disagree": 0}}, "r²SCAN against r²SCAN+rVV10": {"on_each_member's_sign": {"agree": 2, "disagree": 0}, "on_each_pair's_order": {"agree": 1, "disagree": 0}, "mean_difference": 0.215, "mean_absolute_difference_as_percent_of_the_mean_size": 21.7, "mean_absolute_difference_in_changes_between_members_as_percent_of_their_mean_size": 2.0}, "rev-vdW-DF2 against r²SCAN+rVV10": {"on_each_member's_sign": {"agree": 2, "disagree": 0}, "on_each_pair's_order": {"agree": 1, "disagree": 0}, "mean_difference": -0.005, "mean_absolute_difference_as_percent_of_the_mean_size": 2.5, "mean_absolute_difference_in_changes_between_members_as_percent_of_their_mean_size": 10.0}, "PBE0-D3(BJ) against r²SCAN+rVV10": {"on_each_member's_sign": {"agree": 2, "disagree": 0}, "on_each_pair's_order": {"agree": 1, "disagree": 0}, "mean_difference": 0.035, "mean_absolute_difference_as_percent_of_the_mean_size": 3.5, "mean_absolute_difference_in_changes_between_members_as_percent_of_their_mean_size": 2.0}}}, {"quantity": "the barrier at the bond with the lowest top, in eV", "methods_and_checks": ["Plane-wave PAW DFT in VASP 6.6.1, at Γ, in periodic amorphous cells with no surface, which a learned potential quenched or annealed and DFT relaxed. The learned potential PET-MAD searched the bonds, and r²SCAN+rVV10 repeated a few. The other methods are single points at its structures. A molecule H–Y splits across a bond M–X, to give M–Y and X–H. It reacts, with no second one to help it, and energies have no zero-point term. A top is a path's highest saddle, and its barrier counts from the lowest minimum found before it, inside the film. A lowest value is among the few bonds that DFT repeated, and a typical one is a mean over about three near the potential's median. Energies over the free gas include the strain of making room in a cell of fixed volume, which a surface would spare, and which can outweigh the bonds' own energies in a dense film or for a large molecule. At a metal, Y usually ends among several cations, of which M is only one and needn't be the nearest, so a film's different bonds can give much the same products. In a silicate X may have no second Si, so that the reaction there cuts no bridge between two Si. These reactions missed our thin check against measurements: the lowest energies of reaction were about 1.1 eV (530%) too low, the measured ones lay between our lowest and typical ones, and one of three orders was wrong. In small molecules all four functionals put such tops about 0.2 eV (15%) under CCSD(T)'s, so their agreement doesn't bound the error. A typical value is also unsure by about 0.2 eV (11 to 27%), from the choice of bonds. In films with a metal, a harder search moved values by up to 0.4 eV (about half their size), and a large molecule's typical ones by far more."], "members": [{"member": "Si–CH₃", "r²SCAN+rVV10": 1.66, "r²SCAN": 1.67, "rev-vdW-DF2": 1.69, "PBE0-D3(BJ)": 1.73}, {"member": "Si–O", "r²SCAN+rVV10": 1.08, "r²SCAN": 1.13, "rev-vdW-DF2": 0.99, "PBE0-D3(BJ)": 1.13}], "agreement": {"margin": 0.1, "all methods": {"on_each_member's_sign": {"agree": 2, "disagree": 0}, "on_each_pair's_order": {"agree": 1, "disagree": 0}}, "r²SCAN against r²SCAN+rVV10": {"on_each_member's_sign": {"agree": 2, "disagree": 0}, "on_each_pair's_order": {"agree": 1, "disagree": 0}, "mean_difference": 0.03, "mean_absolute_difference_as_percent_of_the_mean_size": 2.2, "mean_absolute_difference_in_changes_between_members_as_percent_of_their_mean_size": 6.9}, "rev-vdW-DF2 against r²SCAN+rVV10": {"on_each_member's_sign": {"agree": 2, "disagree": 0}, "on_each_pair's_order": {"agree": 1, "disagree": 0}, "mean_difference": -0.03, "mean_absolute_difference_as_percent_of_the_mean_size": 4.4, "mean_absolute_difference_in_changes_between_members_as_percent_of_their_mean_size": 20.7}, "PBE0-D3(BJ) against r²SCAN+rVV10": {"on_each_member's_sign": {"agree": 2, "disagree": 0}, "on_each_pair's_order": {"agree": 1, "disagree": 0}, "mean_difference": 0.06, "mean_absolute_difference_as_percent_of_the_mean_size": 4.4, "mean_absolute_difference_in_changes_between_members_as_percent_of_their_mean_size": 3.4}}}, {"quantity": "the lowest energy of reaction, in eV", "methods_and_checks": ["Plane-wave PAW DFT in VASP 6.6.1, at Γ, in periodic amorphous cells with no surface, which a learned potential quenched or annealed and DFT relaxed. The learned potential PET-MAD searched the bonds, and r²SCAN+rVV10 repeated a few. The other methods are single points at its structures. A molecule H–Y splits across a bond M–X, to give M–Y and X–H. It reacts, with no second one to help it, and energies have no zero-point term. A top is a path's highest saddle, and its barrier counts from the lowest minimum found before it, inside the film. A lowest value is among the few bonds that DFT repeated, and a typical one is a mean over about three near the potential's median. Energies over the free gas include the strain of making room in a cell of fixed volume, which a surface would spare, and which can outweigh the bonds' own energies in a dense film or for a large molecule. At a metal, Y usually ends among several cations, of which M is only one and needn't be the nearest, so a film's different bonds can give much the same products. In a silicate X may have no second Si, so that the reaction there cuts no bridge between two Si. These reactions missed our thin check against measurements: the lowest energies of reaction were about 1.1 eV (530%) too low, the measured ones lay between our lowest and typical ones, and one of three orders was wrong. In small molecules all four functionals put such tops about 0.2 eV (15%) under CCSD(T)'s, so their agreement doesn't bound the error. A typical value is also unsure by about 0.2 eV (11 to 27%), from the choice of bonds. In films with a metal, a harder search moved values by up to 0.4 eV (about half their size), and a large molecule's typical ones by far more."], "members": [{"member": "Si–CH₃", "r²SCAN+rVV10": -1.05, "r²SCAN": -1.04, "rev-vdW-DF2": -0.99, "PBE0-D3(BJ)": -1.04}, {"member": "Si–O", "r²SCAN+rVV10": -0.18, "r²SCAN": -0.01, "rev-vdW-DF2": -0.21, "PBE0-D3(BJ)": -0.26}], "agreement": {"margin": 0.1, "all methods": {"on_each_member's_sign": {"agree": 1, "disagree": 0, "too_close_to_tell": 1}, "on_each_pair's_order": {"agree": 1, "disagree": 0}}, "r²SCAN against r²SCAN+rVV10": {"on_each_member's_sign": {"agree": 1, "disagree": 0, "too_close_to_tell": 1}, "on_each_pair's_order": {"agree": 1, "disagree": 0}, "mean_difference": 0.09, "mean_absolute_difference_as_percent_of_the_mean_size": 14.6, "mean_absolute_difference_in_changes_between_members_as_percent_of_their_mean_size": 18.4}, "rev-vdW-DF2 against r²SCAN+rVV10": {"on_each_member's_sign": {"agree": 2, "disagree": 0}, "on_each_pair's_order": {"agree": 1, "disagree": 0}, "mean_difference": 0.015, "mean_absolute_difference_as_percent_of_the_mean_size": 7.3, "mean_absolute_difference_in_changes_between_members_as_percent_of_their_mean_size": 10.3}, "PBE0-D3(BJ) against r²SCAN+rVV10": {"on_each_member's_sign": {"agree": 2, "disagree": 0}, "on_each_pair's_order": {"agree": 1, "disagree": 0}, "mean_difference": -0.035, "mean_absolute_difference_as_percent_of_the_mean_size": 7.3, "mean_absolute_difference_in_changes_between_members_as_percent_of_their_mean_size": 10.3}}}, {"quantity": "a typical top over the free gas, in eV", "methods_and_checks": ["Plane-wave PAW DFT in VASP 6.6.1, at Γ, in periodic amorphous cells with no surface, which a learned potential quenched or annealed and DFT relaxed. The learned potential PET-MAD searched the bonds, and r²SCAN+rVV10 repeated a few. The other methods are single points at its structures. A molecule H–Y splits across a bond M–X, to give M–Y and X–H. It reacts, with no second one to help it, and energies have no zero-point term. A top is a path's highest saddle, and its barrier counts from the lowest minimum found before it, inside the film. A lowest value is among the few bonds that DFT repeated, and a typical one is a mean over about three near the potential's median. Energies over the free gas include the strain of making room in a cell of fixed volume, which a surface would spare, and which can outweigh the bonds' own energies in a dense film or for a large molecule. At a metal, Y usually ends among several cations, of which M is only one and needn't be the nearest, so a film's different bonds can give much the same products. In a silicate X may have no second Si, so that the reaction there cuts no bridge between two Si. These reactions missed our thin check against measurements: the lowest energies of reaction were about 1.1 eV (530%) too low, the measured ones lay between our lowest and typical ones, and one of three orders was wrong. In small molecules all four functionals put such tops about 0.2 eV (15%) under CCSD(T)'s, so their agreement doesn't bound the error. A typical value is also unsure by about 0.2 eV (11 to 27%), from the choice of bonds. In films with a metal, a harder search moved values by up to 0.4 eV (about half their size), and a large molecule's typical ones by far more."], "members": [{"member": "Si–CH₃", "note": "It's over 3 bonds.", "r²SCAN+rVV10": 1.5, "r²SCAN": 1.74, "rev-vdW-DF2": 1.53, "PBE0-D3(BJ)": 1.57}, {"member": "Si–O", "note": "It's over 3 bonds.", "r²SCAN+rVV10": 1.18, "r²SCAN": 1.4, "rev-vdW-DF2": 1.12, "PBE0-D3(BJ)": 1.16}], "agreement": {"margin": 0.1, "all methods": {"on_each_member's_sign": {"agree": 2, "disagree": 0}, "on_each_pair's_order": {"agree": 1, "disagree": 0}}, "r²SCAN against r²SCAN+rVV10": {"on_each_member's_sign": {"agree": 2, "disagree": 0}, "on_each_pair's_order": {"agree": 1, "disagree": 0}, "mean_difference": 0.23, "mean_absolute_difference_as_percent_of_the_mean_size": 17.2, "mean_absolute_difference_in_changes_between_members_as_percent_of_their_mean_size": 6.3}, "rev-vdW-DF2 against r²SCAN+rVV10": {"on_each_member's_sign": {"agree": 2, "disagree": 0}, "on_each_pair's_order": {"agree": 1, "disagree": 0}, "mean_difference": -0.015, "mean_absolute_difference_as_percent_of_the_mean_size": 3.4, "mean_absolute_difference_in_changes_between_members_as_percent_of_their_mean_size": 28.1}, "PBE0-D3(BJ) against r²SCAN+rVV10": {"on_each_member's_sign": {"agree": 2, "disagree": 0}, "on_each_pair's_order": {"agree": 1, "disagree": 0}, "mean_difference": 0.025, "mean_absolute_difference_as_percent_of_the_mean_size": 3.4, "mean_absolute_difference_in_changes_between_members_as_percent_of_their_mean_size": 28.1}}}, {"quantity": "a typical barrier, in eV", "methods_and_checks": ["Plane-wave PAW DFT in VASP 6.6.1, at Γ, in periodic amorphous cells with no surface, which a learned potential quenched or annealed and DFT relaxed. The learned potential PET-MAD searched the bonds, and r²SCAN+rVV10 repeated a few. The other methods are single points at its structures. A molecule H–Y splits across a bond M–X, to give M–Y and X–H. It reacts, with no second one to help it, and energies have no zero-point term. A top is a path's highest saddle, and its barrier counts from the lowest minimum found before it, inside the film. A lowest value is among the few bonds that DFT repeated, and a typical one is a mean over about three near the potential's median. Energies over the free gas include the strain of making room in a cell of fixed volume, which a surface would spare, and which can outweigh the bonds' own energies in a dense film or for a large molecule. At a metal, Y usually ends among several cations, of which M is only one and needn't be the nearest, so a film's different bonds can give much the same products. In a silicate X may have no second Si, so that the reaction there cuts no bridge between two Si. These reactions missed our thin check against measurements: the lowest energies of reaction were about 1.1 eV (530%) too low, the measured ones lay between our lowest and typical ones, and one of three orders was wrong. In small molecules all four functionals put such tops about 0.2 eV (15%) under CCSD(T)'s, so their agreement doesn't bound the error. A typical value is also unsure by about 0.2 eV (11 to 27%), from the choice of bonds. In films with a metal, a harder search moved values by up to 0.4 eV (about half their size), and a large molecule's typical ones by far more."], "members": [{"member": "Si–CH₃", "note": "It's over 3 bonds.", "r²SCAN+rVV10": 1.87, "r²SCAN": 1.94, "rev-vdW-DF2": 1.9, "PBE0-D3(BJ)": 1.96}, {"member": "Si–O", "note": "It's over 3 bonds.", "r²SCAN+rVV10": 1.53, "r²SCAN": 1.58, "rev-vdW-DF2": 1.47, "PBE0-D3(BJ)": 1.54}], "agreement": {"margin": 0.1, "all methods": {"on_each_member's_sign": {"agree": 2, "disagree": 0}, "on_each_pair's_order": {"agree": 1, "disagree": 0}}, "r²SCAN against r²SCAN+rVV10": {"on_each_member's_sign": {"agree": 2, "disagree": 0}, "on_each_pair's_order": {"agree": 1, "disagree": 0}, "mean_difference": 0.06, "mean_absolute_difference_as_percent_of_the_mean_size": 3.5, "mean_absolute_difference_in_changes_between_members_as_percent_of_their_mean_size": 5.9}, "rev-vdW-DF2 against r²SCAN+rVV10": {"on_each_member's_sign": {"agree": 2, "disagree": 0}, "on_each_pair's_order": {"agree": 1, "disagree": 0}, "mean_difference": -0.015, "mean_absolute_difference_as_percent_of_the_mean_size": 2.6, "mean_absolute_difference_in_changes_between_members_as_percent_of_their_mean_size": 26.5}, "PBE0-D3(BJ) against r²SCAN+rVV10": {"on_each_member's_sign": {"agree": 2, "disagree": 0}, "on_each_pair's_order": {"agree": 1, "disagree": 0}, "mean_difference": 0.05, "mean_absolute_difference_as_percent_of_the_mean_size": 2.9, "mean_absolute_difference_in_changes_between_members_as_percent_of_their_mean_size": 23.5}}}, {"quantity": "a typical energy of reaction, in eV", "methods_and_checks": ["Plane-wave PAW DFT in VASP 6.6.1, at Γ, in periodic amorphous cells with no surface, which a learned potential quenched or annealed and DFT relaxed. The learned potential PET-MAD searched the bonds, and r²SCAN+rVV10 repeated a few. The other methods are single points at its structures. A molecule H–Y splits across a bond M–X, to give M–Y and X–H. It reacts, with no second one to help it, and energies have no zero-point term. A top is a path's highest saddle, and its barrier counts from the lowest minimum found before it, inside the film. A lowest value is among the few bonds that DFT repeated, and a typical one is a mean over about three near the potential's median. Energies over the free gas include the strain of making room in a cell of fixed volume, which a surface would spare, and which can outweigh the bonds' own energies in a dense film or for a large molecule. At a metal, Y usually ends among several cations, of which M is only one and needn't be the nearest, so a film's different bonds can give much the same products. In a silicate X may have no second Si, so that the reaction there cuts no bridge between two Si. These reactions missed our thin check against measurements: the lowest energies of reaction were about 1.1 eV (530%) too low, the measured ones lay between our lowest and typical ones, and one of three orders was wrong. In small molecules all four functionals put such tops about 0.2 eV (15%) under CCSD(T)'s, so their agreement doesn't bound the error. A typical value is also unsure by about 0.2 eV (11 to 27%), from the choice of bonds. In films with a metal, a harder search moved values by up to 0.4 eV (about half their size), and a large molecule's typical ones by far more."], "members": [{"member": "Si–CH₃", "note": "It's over 3 bonds.", "r²SCAN+rVV10": -0.99, "r²SCAN": -0.97, "rev-vdW-DF2": -0.92, "PBE0-D3(BJ)": -0.97}, {"member": "Si–O", "note": "It's over 3 bonds.", "r²SCAN+rVV10": 0.29, "r²SCAN": 0.51, "rev-vdW-DF2": 0.32, "PBE0-D3(BJ)": 0.27}], "agreement": {"margin": 0.1, "all methods": {"on_each_member's_sign": {"agree": 2, "disagree": 0}, "on_each_pair's_order": {"agree": 1, "disagree": 0}}, "r²SCAN against r²SCAN+rVV10": {"on_each_member's_sign": {"agree": 2, "disagree": 0}, "on_each_pair's_order": {"agree": 1, "disagree": 0}, "mean_difference": 0.12, "mean_absolute_difference_as_percent_of_the_mean_size": 18.8, "mean_absolute_difference_in_changes_between_members_as_percent_of_their_mean_size": 15.6}, "rev-vdW-DF2 against r²SCAN+rVV10": {"on_each_member's_sign": {"agree": 2, "disagree": 0}, "on_each_pair's_order": {"agree": 1, "disagree": 0}, "mean_difference": 0.05, "mean_absolute_difference_as_percent_of_the_mean_size": 7.8, "mean_absolute_difference_in_changes_between_members_as_percent_of_their_mean_size": 3.1}, "PBE0-D3(BJ) against r²SCAN+rVV10": {"on_each_member's_sign": {"agree": 2, "disagree": 0}, "on_each_pair's_order": {"agree": 1, "disagree": 0}, "mean_difference": 0.0, "mean_absolute_difference_as_percent_of_the_mean_size": 3.1, "mean_absolute_difference_in_changes_between_members_as_percent_of_their_mean_size": 3.1}}}]}